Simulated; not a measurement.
{"material": "amorphous SiO₂/largely crystalline HfO₂ with an oxide layer of 75% Ge and 25% Y", "family": "dipole layers between amorphous silica and largely crystalline hafnia", "design": {"dopant": "Ge", "codopant": "Y", "share": 25}, "added_cations_1e14_per_cm2": {"Ge": 5.44, "Y": 1.81}, "method": "Learned potentials made this structure. NEP89 quenched the two films, and PET-MAD relaxed them, and then, with every mass set to 25 u, melted the middle of the stack at 5000 K, held it at 3200 K for 4.5 ps, cooled it to 1400 K in 9 ps and then to 100 K, and relaxed it. r²SCAN at 500 eV (PAW, Γ point, dipole correction) then relaxed it for up to 12 steps, towards 0.12 eV/Å. Atoms tagged 0 stayed where the potentials put them, and those tagged 2 moved as one body. The undoped stacks' and crystalline oxides' values were calculated beforehand in the DFT code, with the same PAW files. A threshold shift is the vacuum step of a blank, which is the same stack with a layer of HfO₂, less this stack's.", "check_against_measurements": "This method missed its check: for six elements, differences between mean shifts were 0.32 V off, where 0.25 was allowed and predicting no change gives 0.44. That supports a large change's direction, and not its size. The other quantities are unchecked. No measured shift was compared for Ge. Measured with Y alone, in other stacks: −0.14 V for 0.1 nm of its oxide, and −0.22 V for 0.7 nm (Zheng et al., IEEE Transactions on Electron Devices, 2022).", "limits": "There is no silicon channel, gate metal or fixed charge, and the layer was put at the interface by hand. The potentials have no explicit long-range electrostatics. PET-MAD's energies favour large dipoles more than r²SCAN's do, so it probably exaggerates differences between layers. The slab's free faces can set its gap. The melt's height is fixed by an assumed volume for each oxide, which the added thickness mostly repeats.", "note": "This is one small glass. Its step scatters from glass to glass by 0.6 to 1.2 V, depending on the layer, so only the mean of many is a prediction. A state's shares are as the DFT code divides it among the atoms, and another division would give other shares.", "zero_of_the_shifts": "The blank only adds HfO₂ to HfO₂, which should shift nothing, yet its vacuum step lies 0.26 ± 0.05 V from that of the stack with no layer, for an unknown cause. So the zero of these shifts is unsure by about that much, and those from the blank were mostly more negative than the measured ones. This layer's mean shift is negative from the blank and positive from the stack with no layer, so the calculation doesn't show which way it moves a threshold.", "threshold_shift_of_all_cells_V": {"mean": -0.084, "standard_error": 0.071, "cells": 126, "mean_from_the_stack_with_no_layer": 0.177}, "r2SCAN": {"vacuum_step_hafnia_less_silica_eV": -1.464, "slab_gap_eV": 4.088, "highest_filled_state_shares": {"Si": 0.0, "O": 0.95, "Hf": 0.02, "Ge": 0.02, "Y": 0.01}, "lowest_empty_state_shares": {"Si": 0.03, "O": 0.58, "Hf": 0.15, "Ge": 0.23, "Y": 0.01}, "threshold_shift_V": -0.314, "largest_force_left_eV_per_angstrom": 0.073, "dopants": {"Ge": {"effective_coordination_number": 3.93, "oxygen_bond_angstrom": 1.758, "share_of_its_oxygens_on_Si": 0.32, "share_of_its_oxygens_on_Hf": 0.45}, "Y": {"effective_coordination_number": 4.86, "oxygen_bond_angstrom": 2.217, "share_of_its_oxygens_on_Si": 0.44, "share_of_its_oxygens_on_Hf": 0.22}}, "Si_O_Si_bridges": 43, "oxygens_on_one_Si": 10, "O_O_bonds": 0}, "structure_from_the_learned_potentials": {"cell_angstrom": [10.5, 10.5, 29.0], "elements": "Si O O Si O O O O O O O O O O Si O O O O Si O Si O Si O O O Si O O Si O Si Si O O O O O Si O O Si Si Si Si Si O O O O O O Si Si O O O Si Si Si Si O O O O O O Si Si O O O O O Hf O O Hf Hf O O O Hf Hf O Hf O Hf O O Hf O O O O O O O O O O Hf Hf O Hf O Hf Hf Hf O O Hf O O O O O O O O Hf O O O O O O Hf O O Hf O Hf Hf O Hf O Hf Hf Hf O O O Ge O O O O O O O O O Ge Ge O Ge O O O Y O O Y Ge Ge", "tags": "01100000110010110111111101010010011001101110101111100110110000110000011012222112121222122211122222122121112111112111221112112121122211112221212211111111111111111111111", "positions_angstrom": [[5.218, 5.362, 7.896], [3.06, 3.887, 9.846], [8.269, 3.919, 9.171], [4.324, 3.213, 6.008], [1.137, 1.319, 5.823], [6.629, 0.207, 6.026], [0.399, 10.289, 7.977], [4.559, 6.758, 7.337], [5.141, 3.811, 11.559], [3.163, 0.854, 13.186], [2.836, 3.386, 5.366], [2.194, 7.564, 6.553], [0.791, 8.057, 9.862], [7.838, 1.337, 8.143], [1.698, 3.225, 9.307], [9.354, 6.271, 9.875], [4.456, 1.588, 6.136], [9.122, 9.404, 9.716], [6.484, 7.179, 12.186], [10.462, 1.759, 11.17], [5.253, 5.36, 9.487], [4.498, 9.733, 9.35], [3.746, 0.078, 10.542], [6.191, 2.624, 11.823], [0.028, 6.51, 5.405], [10.083, 0.279, 11.837], [10.154, 7.907, 7.558], [10.421, 7.053, 10.827], [5.563, 3.87, 5.131], [4.366, 4.037, 7.43], [3.301, 2.36, 14.058], [4.326, 9.26, 6.185], [7.028, 4.199, 5.833], [9.523, 4.914, 8.997], [9.715, 8.104, 11.9], [3.38, 8.829, 8.549], [7.637, 2.713, 6.041], [5.632, 8.833, 10.139], [5.453, 1.261, 12.188], [1.472, 2.885, 6.102], [3.578, 5.94, 11.459], [10.008, 1.42, 15.547], [6.151, 8.68, 11.689], [0.607, 7.782, 6.235], [4.215, 4.766, 10.61], [0.201, 0.11, 6.356], [9.089, 9.546, 11.349], [8.372, 5.241, 12.342], [9.312, 10.086, 17.829], [2.666, 3.565, 13.253], [4.855, 9.304, 12.568], [1.792, 2.91, 7.693], [9.182, 0.542, 6.045], [7.349, 6.23, 13.218], [8.06, 2.334, 9.381], [9.522, 5.233, 7.454], [6.886, 2.217, 10.439], [1.371, 1.989, 10.37], [10.381, 8.952, 8.79], [7.81, 1.194, 6.541], [5.103, 0.162, 6.578], [3.623, 8.076, 7.124], [0.424, 4.24, 9.448], [9.418, 1.786, 9.978], [5.194, 0.178, 8.185], [0.514, 9.245, 5.521], [6.644, 5.122, 7.128], [0.252, 3.848, 5.629], [9.777, 5.136, 5.867], [4.236, 0.276, 12.086], [4.816, 2.741, 14.579], [8.309, 4.967, 5.145], [0.158, 4.81, 20.21], [5.406, 8.504, 22.044], [5.407, 5.785, 21.86], [1.909, 7.039, 23.441], [1.908, 5.786, 21.86], [7.23, 0.447, 16.095], [8.701, 6.026, 19.794], [5.404, 1.784, 23.433], [7.171, 10.006, 20.222], [3.654, 0.491, 23.798], [3.682, 9.898, 20.23], [7.155, 9.622, 22.33], [0.156, 4.377, 22.347], [1.903, 3.259, 22.051], [3.608, 8.48, 18.604], [7.152, 2.931, 23.867], [8.903, 1.784, 23.435], [8.905, 3.262, 22.054], [9.808, 7.472, 19.175], [3.736, 3.495, 18.121], [5.215, 9.934, 18.116], [7.155, 8.186, 23.863], [1.899, 0.536, 21.846], [8.91, 5.79, 21.866], [8.902, 0.537, 21.846], [1.908, 8.506, 22.043], [7.068, 7.104, 19.691], [0.153, 2.931, 23.869], [5.404, 0.533, 21.845], [0.089, 9.938, 20.171], [3.655, 4.374, 22.34], [1.816, 0.708, 19.703], [1.82, 7.286, 18.608], [5.483, 5.982, 19.696], [3.657, 8.188, 23.862], [2.05, 5.774, 19.8], [7.175, 3.406, 18.185], [0.035, 3.375, 18.65], [1.52, 7.699, 13.744], [5.479, 4.46, 18.276], [5.406, 7.038, 23.442], [8.282, 7.162, 14.137], [3.686, 4.541, 20.059], [1.236, 1.77, 17.771], [7.152, 0.489, 23.802], [3.659, 5.742, 23.814], [4.985, 6.97, 17.81], [10.36, 7.549, 16.331], [7.146, 2.899, 13.113], [3.656, 9.622, 22.326], [7.039, 1.91, 19.581], [0.069, 1.992, 20.041], [7.157, 5.743, 23.82], [1.997, 9.797, 18.328], [8.907, 8.509, 22.052], [3.112, 8.027, 16.614], [8.84, 0.559, 19.754], [5.406, 3.258, 22.048], [0.164, 5.743, 23.823], [1.902, 1.784, 23.434], [3.552, 4.852, 16.532], [5.381, 0.709, 19.726], [10.251, 7.203, 14.475], [7.125, 4.554, 20.194], [0.157, 9.624, 22.328], [0.151, 0.489, 23.803], [8.909, 7.041, 23.448], [0.328, 8.558, 17.943], [7.155, 4.376, 22.345], [1.331, 9.929, 15.753], [3.653, 2.932, 23.863], [0.16, 8.187, 23.862], [8.814, 0.836, 16.661], [3.79, 7.108, 20.096], [4.555, 10.419, 15.42], [0.098, 5.222, 14.168], [2.444, 2.092, 15.429], [10.225, 2.974, 12.25], [3.545, 1.868, 19.48], [0.593, 5.846, 11.721], [4.084, 6.836, 14.616], [8.886, 4.593, 18.273], [1.195, 1.092, 16.116], [6.379, 3.583, 14.569], [7.536, 9.584, 11.831], [9.997, 4.655, 12.617], [5.298, 1.982, 17.588], [7.166, 3.425, 16.102], [1.81, 4.28, 18.362], [2.634, 5.728, 13.303], [8.892, 2.057, 17.967], [6.35, 5.287, 14.096], [3.086, 9.018, 14.68], [4.043, 6.507, 16.342], [5.537, 0.464, 16.659]]}, "structure_after_r2SCAN": {"cell_angstrom": [10.5, 10.5, 29.0], "elements": "Si O O Si O O O O O O O O O O Si O O O O Si O Si O Si O O O Si O O Si O Si Si O O O O O Si O O Si Si Si Si Si O O O O O O Si Si O O O Si Si Si Si O O O O O O Si Si O O O O O Hf O O Hf Hf O O O Hf Hf O Hf O Hf O O Hf O O O O O O O O O O Hf Hf O Hf O Hf Hf Hf O O Hf O O O O O O O O Hf O O O O O O Hf O O Hf O Hf Hf O Hf O Hf Hf Hf O O O Ge O O O O O O O O O Ge Ge O Ge O O O Y O O Y Ge Ge", "tags": "01100000110010110111111101010010011001101110101111100110110000110000011012222112121222122211122222122121112111112111221112112121122211112221212211111111111111111111111", "positions_angstrom": [[5.218, 5.362, 7.896], [3.049, 3.89, 9.822], [8.259, 3.926, 9.172], [4.324, 3.213, 6.008], [1.137, 1.319, 5.823], [6.629, 0.207, 6.026], [0.399, 10.289, 7.977], [4.559, 6.758, 7.337], [5.102, 3.814, 11.543], [3.089, 0.885, 13.081], [2.836, 3.386, 5.366], [2.194, 7.564, 6.553], [0.777, 8.056, 9.873], [7.838, 1.337, 8.143], [1.682, 3.233, 9.304], [9.33, 6.284, 9.86], [4.456, 1.588, 6.136], [9.111, 9.414, 9.696], [6.442, 7.207, 12.167], [10.439, 1.776, 11.166], [5.242, 5.366, 9.486], [4.49, 9.74, 9.333], [3.726, 0.103, 10.495], [6.159, 2.632, 11.781], [0.028, 6.51, 5.405], [10.06, 0.292, 11.821], [10.154, 7.907, 7.558], [10.381, 7.059, 10.832], [5.563, 3.87, 5.131], [4.366, 4.037, 7.43], [3.181, 2.366, 13.974], [4.326, 9.26, 6.185], [7.028, 4.199, 5.833], [9.513, 4.922, 8.998], [9.673, 8.121, 11.876], [3.38, 8.829, 8.549], [7.637, 2.713, 6.041], [5.62, 8.842, 10.116], [5.438, 1.263, 12.162], [1.472, 2.885, 6.102], [3.527, 5.943, 11.437], [9.843, 1.286, 15.436], [6.127, 8.706, 11.665], [0.607, 7.782, 6.235], [4.185, 4.778, 10.594], [0.201, 0.11, 6.356], [9.065, 9.562, 11.329], [8.31, 5.264, 12.298], [9.098, 9.922, 17.734], [2.502, 3.526, 13.141], [4.812, 9.33, 12.52], [1.792, 2.91, 7.693], [9.182, 0.542, 6.045], [7.306, 6.25, 13.185], [8.055, 2.341, 9.371], [9.522, 5.233, 7.454], [6.864, 2.22, 10.41], [1.353, 2.005, 10.373], [10.381, 8.952, 8.79], [7.81, 1.194, 6.541], [5.103, 0.162, 6.578], [3.623, 8.076, 7.124], [0.415, 4.253, 9.448], [9.414, 1.792, 9.957], [5.194, 0.178, 8.185], [0.514, 9.245, 5.521], [6.644, 5.122, 7.128], [0.252, 3.848, 5.629], [9.777, 5.136, 5.867], [4.203, 0.311, 12.035], [4.683, 2.808, 14.469], [8.309, 4.967, 5.145], [-0.097, 4.478, 20.076], [5.138, 8.349, 21.864], [5.14, 5.63, 21.68], [1.642, 6.884, 23.262], [1.641, 5.631, 21.68], [7.076, 0.296, 15.944], [8.501, 5.811, 19.641], [5.136, 1.629, 23.253], [6.904, 9.856, 20.037], [3.387, 0.336, 23.618], [3.444, 9.8, 20.041], [6.888, 9.467, 22.15], [-0.111, 4.222, 22.168], [1.636, 3.104, 21.871], [3.43, 8.387, 18.418], [6.885, 2.776, 23.687], [8.635, 1.629, 23.256], [8.638, 3.107, 21.875], [10.136, 6.965, 19.479], [3.434, 3.454, 17.956], [5.021, 9.842, 17.941], [6.887, 8.031, 23.684], [1.632, 0.381, 21.667], [8.642, 5.635, 21.686], [8.635, 0.382, 21.667], [1.64, 8.351, 21.864], [6.938, 6.934, 19.446], [-0.114, 2.776, 23.689], [5.137, 0.378, 21.666], [-0.175, 9.7, 19.981], [3.388, 4.219, 22.16], [1.604, 0.599, 19.523], [1.749, 7.146, 18.216], [5.244, 5.888, 19.528], [3.39, 8.033, 23.682], [1.665, 5.74, 19.582], [6.917, 3.273, 18.069], [-0.204, 3.2, 18.468], [1.402, 7.575, 13.811], [5.22, 4.333, 18.163], [5.139, 6.883, 23.263], [8.242, 7.181, 14.105], [3.351, 4.468, 19.848], [1.042, 1.635, 17.6], [6.885, 0.334, 23.623], [3.392, 5.588, 23.635], [4.844, 6.871, 17.686], [10.061, 7.528, 16.478], [7.101, 2.911, 13.075], [3.389, 9.467, 22.146], [6.832, 1.788, 19.511], [-0.164, 1.767, 19.844], [6.889, 5.588, 23.64], [1.737, 9.657, 18.162], [8.639, 8.354, 21.872], [3.146, 8.081, 16.398], [8.558, 0.443, 19.588], [5.139, 3.103, 21.868], [-0.104, 5.588, 23.643], [1.635, 1.629, 23.254], [3.343, 4.86, 16.389], [5.148, 0.608, 19.556], [10.16, 7.15, 14.616], [6.898, 4.42, 20.033], [-0.11, 9.469, 22.148], [-0.116, 0.334, 23.623], [8.641, 6.886, 23.268], [0.107, 8.398, 18.166], [6.888, 4.221, 22.165], [1.297, 9.937, 15.364], [3.386, 2.777, 23.684], [-0.107, 8.032, 23.682], [8.656, 0.658, 16.53], [3.541, 7.013, 19.92], [4.396, 10.488, 15.237], [-0.038, 5.17, 14.218], [2.328, 2.126, 15.367], [10.146, 2.99, 12.231], [3.289, 1.769, 19.276], [0.523, 5.842, 11.737], [4.05, 6.77, 14.455], [8.667, 4.439, 18.105], [1.074, 1.018, 15.916], [6.271, 3.591, 14.482], [7.508, 9.609, 11.805], [9.917, 4.664, 12.631], [5.168, 1.872, 17.499], [6.998, 3.351, 16.018], [1.501, 4.221, 18.14], [2.528, 5.676, 13.254], [8.628, 1.891, 17.826], [6.325, 5.308, 14.08], [3.04, 8.981, 14.456], [3.943, 6.482, 16.179], [5.393, 0.387, 16.511]]}, "run_times": ["melt and quench of 2 cells with the learned potential PET-MAD, 64 runs (167 atoms): 2,322 to 6,673 s each on 4 vCPUs (AMD EPYC, Intel Xeon).", "r²SCAN relaxation, 127 runs (167 atoms): 107 to 737 s each on 16 vCPUs (AMD EPYC, Intel Xeon).", "HSE06 single point, 4 runs (167 atoms): 471 to 529 s each on 16 vCPUs (AMD EPYC)."]}